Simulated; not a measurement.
{"material": "HfO2 with Mg on 3.12% of the cation sites and compensating vacancies on 1.56% of the O sites, as a (001) film at +1% biaxial strain", "series": ["Fluorite oxides with 1 Mg on cation sites and 1 anion vacancy, in a cell of 32 formula units, as a (001) film at +1% strain: the host changes", "HfO2 with 1 X on cation sites and 1 anion vacancy, in a cell of 32 formula units, as a (001) film at +1% strain: the element X changes", "HfO2 with 1 Mg on cation sites and 1 anion vacancy, in a cell of 32 formula units, as a (001) film: the strain changes"], "method": "Plane-wave PAW DFT in our DFT code, with static nuclei, in a neutral periodic cell of 32 formula units, Hf31MgO63. Structures were searched with the learned potential PET-MAD, which also proposed the steps, and relaxed on r²SCAN+rVV10's forces at the k-point (¼, ¼, ¼). Values in r²SCAN, PBEsol and LDA are each relaxed again in that functional, on its own lattice, and HSE06's are single points on the r²SCAN+rVV10 structures. Energies, gaps and charges are taken on four k-points that include Γ, after a search for lower electronic states, which also tries spin in the main method, and in the others if the gap is narrow. A gap is between the last filled and the first empty level there, a defect's included. The smooth cutoff is centred at 570 eV, or 510 eV in HSE06. The film is a bulk cell with no surfaces, whose plane is held at this strain from the same composition's stress-free polar phase (positive is tensile). It can stretch and shear out of that plane. The polar phase's long axis is a, its polar and spacer layers alternate along b, and its polar axis is c. Space groups are those of the pure oxides. The starting state was tested for a plateau by relaxing its atoms further, towards 0.001 eV/Å, and then its cell if they moved, and any fall of over 0.5 meV per formula unit was kept. The reversed states and any minimum on a route weren't tested so. The cations are in one fixed quasi-random arrangement. Coordinations are Hoppe's effective ones, with their weighted bond lengths. The dopants' and vacancies' sites aren't searched again in the reversed state, so it can differ in energy. Uniform reversal is a climbing elastic band on which the rows of anions along c are held in step, as is the ions' net shift along a and b. The atoms are otherwise free. A barrier is its top over the starting state. That top wasn't tested for a second unstable direction, so a lower way may lie beside it. The polarisation is half the charge that a reversal moves along c, by Berry phases. Those phases, and the images' and the reversed state's energies, are at (¼, ¼, ¼). The steepest slope is the field along c at which the band's own path would run downhill throughout. Nothing is relaxed in a field, so it only estimates the intrinsic coercive field. Real films switch by nuclei and moving walls, at lower fields. The free path holds no atoms, and its barrier depends on the cell's size. It was searched with PET-MAD, on which its way between the saddles rests. The other methods have only the saddle that is highest in the main one.", "known_errors": ["The checks against measurements give mean differences, for r²SCAN+rVV10 unless another method is named. Our marks were set beforehand. A value's is in brackets, and changes between compositions or stresses have to be within 50% of their size, with 80% going the right way.", "The polarisation by the tetragonal route, against spontaneous ones inferred from Y-doped HfO2 films: 12% off on 3 values (mark 20%). This met our marks.", "That polarisation, against √3 times the remanent one of (111) HfO2 films with Ce, Y or Zr: 2.1 times as large on 5 values (mark 20%); the changes are 46% off; 2 of 2 go the right way. This missed our marks. A remanent value counts only the part of a film that is polar and switches.", "The steepest slope of a uniform reversal's energy against its polarisation, on the route where it's least, against the coercive fields along c of (111) HfO2 films with Ce, Y or Zr: 7.7 times as large on 5 values (mark 50%). This missed our marks. Films switch by nuclei and moving walls.", "Barriers have no measured values. Other dopants weren't checked, nor the effects of vacancies or strain.", "VASP's r²SCAN+rVV10 differs by 4% on 22 barriers (of 74 meV per formula unit on average).", "In undoped crystals, on 24 barriers (of 106 meV per formula unit on average), the differences from the RPA are 5% for r²SCAN+rVV10, 7% for r²SCAN, 5% for PBEsol, 9% for LDA and 12% for HSE06.", "The free path is searched twice, the second time harder, and the lower sound one is kept. ", "Our DFT code warns that the Berry phases' mesh is coarse, but 2×2×4 k-points changed 15 polarisations by 0.3% at most.", "Another quasi-random arrangement of the dopants changed 48 uniform barriers by 11% on average, and 37 meV per formula unit at most."], "doubts": ["Some of these results are doubtful; see the notes after them."], "starting_state": {"r²SCAN+rVV10": {"a_b_c_A": [5.275, 5.065, 5.025], "angles_deg": [89.9, 90.0, 90.0], "volume_per_cation_site_A3": 33.57, "by_element": {"Mg": {"coordination": 5.4, "bond_A": 2.104, "bader_charge_e": 1.77}, "Hf": {"coordination": 6.7, "bond_A": 2.135, "bader_charge_e": 2.73}, "O": {"coordination": 3.4, "bond_A": 2.134, "bader_charge_e": -1.37}}, "mean_anion_shifts_from_fluorite_A": {"tetragonal_along_a": 0.352, "polar_along_c": 0.264, "antipolar_along_c": 0.27}, "mean_stress_in_the_plane_GPa": 4.5}, "gap_eV": {"r²SCAN+rVV10": 4.17, "HSE06": 5.35}}, "uniform_reversal": {"by the tetragonal structure": {"motion": "The threefold oxygens go back through their fluorite sites, and the same layers end polar.", "barrier_meV_per_formula_unit": {"r²SCAN+rVV10": 67.5, "r²SCAN": 65.9, "PBEsol": 65.5, "LDA": 64.6, "HSE06": 63.4}, "polarisation_uC_per_cm2": {"r²SCAN+rVV10": 46.9, "r²SCAN": 44.9, "PBEsol": 47.4, "LDA": 50.1}, "steepest_slope_as_a_field_there_and_back_MV_per_cm": {"r²SCAN+rVV10": [16.5, 13.8], "r²SCAN": [16.3, 13.3], "PBEsol": [17.1, 13.5], "LDA": [16.4, 14.5]}, "reversed_state's_energy_meV_per_formula_unit": {"r²SCAN+rVV10": 8.8, "r²SCAN": 8.9, "PBEsol": 7.9, "LDA": 8.2}, "r²SCAN+rVV10": {"tetragonal_minimum": "a distorted one, in which only 41% of the Hf and Zr that could have eight bonds keep them", "anions'_mean_travel_against_the_cations_A": 0.524, "effective_charge_of_an_anion_over_that_travel_e": -1.91, "images": {"charge_switched_uC_per_cm2": [0.0, 6.6, 13.8, 22.5, 33.5, 39.5, 45.6, 50.3, 54.6, 65.9, 77.1, 86.4, 93.8], "energy_meV_per_formula_unit": [0.0, 10.4, 34.3, 58.3, 67.5, 65.8, 63.1, 65.6, 67.2, 62.9, 47.7, 21.6, 8.8], "largest_force_left_eV_per_A": 0.04}}, "top": {"r²SCAN+rVV10": {"a_b_c_A": [5.275, 5.065, 5.036], "angles_deg": [89.4, 89.8, 90.0], "volume_per_cation_site_A3": 33.64, "by_element": {"Mg": {"coordination": 4.1, "bond_A": 2.035, "bader_charge_e": 1.77}, "Hf": {"coordination": 6.2, "bond_A": 2.125, "bader_charge_e": 2.73}, "O": {"coordination": 3.2, "bond_A": 2.124, "bader_charge_e": -1.37}}, "mean_anion_shifts_from_fluorite_A": {"tetragonal_along_a": 0.308, "polar_along_c": 0.074, "antipolar_along_c": 0.066}, "mean_stress_in_the_plane_GPa": 4.1}, "gap_eV": {"r²SCAN+rVV10": 4.72, "HSE06": 5.87}}}, "with the layers changing roles": {"motion": "The spacer layers turn polar as the polar ones turn into spacers. Halfway is the Pbcn structure, or the tetragonal one where the antipolar shift vanishes.", "barrier_meV_per_formula_unit": {"r²SCAN+rVV10": 41.9, "r²SCAN": 32.1, "PBEsol": 36.3, "LDA": 45.1, "HSE06": 30.8}, "polarisation_uC_per_cm2": {"r²SCAN+rVV10": 47.8, "r²SCAN": 45.6, "PBEsol": 48.3, "LDA": 51.1}, "steepest_slope_as_a_field_there_and_back_MV_per_cm": {"r²SCAN+rVV10": [25.6, 28.4], "r²SCAN": [25.8, 28.6], "PBEsol": [26.2, 28.2], "LDA": [27.0, 29.7]}, "reversed_state's_energy_meV_per_formula_unit": {"r²SCAN+rVV10": 14.0, "r²SCAN": 13.9, "PBEsol": 15.0, "LDA": 16.8}, "antipolar_shift_near_halfway_A": {"r²SCAN+rVV10": 0.25, "r²SCAN": 0.26, "PBEsol": 0.25, "LDA": 0.25}, "r²SCAN+rVV10": {"note": "A structure on the way lies below both polar states, so they're only metastable against it.", "anions'_mean_travel_against_the_cations_A": 0.533, "effective_charge_of_an_anion_over_that_travel_e": -1.91, "images": {"charge_switched_uC_per_cm2": [0.0, 6.4, 14.9, 23.7, 33.3, 40.1, 45.4, 48.1, 51.2, 55.0, 62.0, 70.3, 77.5, 83.9, 90.1, 95.7], "energy_meV_per_formula_unit": [0.0, 11.0, 32.4, 41.9, 34.4, 16.2, -7.1, -25.0, -21.1, 0.1, 24.0, 34.0, 27.0, 30.5, 22.8, 14.0], "largest_force_left_eV_per_A": 0.07}}, "top": {"r²SCAN+rVV10": {"a_b_c_A": [5.275, 5.065, 5.078], "angles_deg": [90.2, 86.3, 90.0], "volume_per_cation_site_A3": 33.85, "by_element": {"Mg": {"coordination": 5.0, "bond_A": 2.052, "bader_charge_e": 1.76}, "Hf": {"coordination": 6.4, "bond_A": 2.118, "bader_charge_e": 2.73}, "O": {"coordination": 3.3, "bond_A": 2.118, "bader_charge_e": -1.37}}, "mean_anion_shifts_from_fluorite_A": {"tetragonal_along_a": 0.359, "polar_along_c": 0.135, "antipolar_along_c": 0.222}, "mean_stress_in_the_plane_GPa": 0.7}, "gap_eV": {"r²SCAN+rVV10": 4.02, "HSE06": 5.19}}}, "across the cation planes": {"motion": "The threefold oxygens go on through a plane of cations, by the Pbcm structure. That moves charge the opposite way to the other two routes.", "barrier_meV_per_formula_unit": {"r²SCAN+rVV10": 162.9, "r²SCAN": 177.2, "PBEsol": 163.7, "LDA": 157.5, "HSE06": 192.8}, "polarisation_uC_per_cm2": {"r²SCAN+rVV10": 67.9, "r²SCAN": 69.4, "PBEsol": 67.4, "LDA": 66.7}, "steepest_slope_as_a_field_there_and_back_MV_per_cm": {"r²SCAN+rVV10": [17.2, 17.2], "r²SCAN": [18.1, 18.1], "PBEsol": [17.4, 17.4], "LDA": [17.5, 17.6]}, "reversed_state's_energy_meV_per_formula_unit": {"r²SCAN+rVV10": 0.0, "r²SCAN": 0.0, "PBEsol": 0.0, "LDA": -0.1}, "r²SCAN+rVV10": {"anions'_mean_travel_against_the_cations_A": 0.708, "effective_charge_of_an_anion_over_that_travel_e": -2.04, "images": {"charge_switched_uC_per_cm2": [0.0, 7.8, 17.9, 31.6, 48.6, 67.8, 87.1, 104.1, 117.8, 127.9, 135.8], "energy_meV_per_formula_unit": [0.0, 9.8, 40.4, 89.5, 139.7, 162.7, 139.7, 89.4, 40.3, 9.6, 0.0], "largest_force_left_eV_per_A": 0.03}}, "top": {"r²SCAN+rVV10": {"a_b_c_A": [5.275, 5.065, 4.896], "volume_per_cation_site_A3": 32.7, "by_element": {"Mg": {"coordination": 5.0, "bond_A": 2.038, "bader_charge_e": 1.76}, "Hf": {"coordination": 6.2, "bond_A": 2.125, "bader_charge_e": 2.72}, "O": {"coordination": 3.1, "bond_A": 2.112, "bader_charge_e": -1.37}}, "mean_anion_shifts_from_fluorite_A": {"tetragonal_along_a": 0.352, "polar_along_c": 0.602, "antipolar_along_c": 0.602}, "mean_stress_in_the_plane_GPa": 4.8}, "gap_eV": {"r²SCAN+rVV10": 3.85, "HSE06": 4.99}}}}, "easiest_uniform_route": {"r²SCAN+rVV10": "with the layers changing roles", "r²SCAN": "with the layers changing roles", "PBEsol": "with the layers changing roles", "LDA": "with the layers changing roles", "HSE06": "with the layers changing roles"}, "lowest_free_path_found": {"search": "PET-MAD relaxed 14 paths, towards 3 reversed states. The one that was kept, by its r²SCAN+rVV10 top, began as the route across the cation planes, taken by single rows of oxygen. It has 6 high summits in PET-MAD, of which r²SCAN+rVV10 refined 1.", "barrier_meV_per_formula_unit": {"r²SCAN+rVV10": 34.4, "r²SCAN": 34.7, "PBEsol": 31.5, "LDA": 33.2}, "PET-MAD": {"deepest_well_on_the_way_under_both_polar_states_meV_per_formula_unit": 56}, "r²SCAN+rVV10": {"barrier_over_the_lowest_uniform_one": 0.82, "rows_of_oxygen_at_the_top": {"under a fifth of the way": 0, "on their way": 3, "over four fifths of the way": 5}}, "top": {"r²SCAN+rVV10": {"a_b_c_A": [5.275, 5.065, 5.035], "angles_deg": [93.0, 89.9, 90.0], "volume_per_cation_site_A3": 33.59, "by_element": {"Mg": {"coordination": 5.8, "bond_A": 2.127, "bader_charge_e": 1.77}, "Hf": {"coordination": 6.6, "bond_A": 2.133, "bader_charge_e": 2.73}, "O": {"coordination": 3.4, "bond_A": 2.131, "bader_charge_e": -1.37}}, "mean_anion_shifts_from_fluorite_A": {"tetragonal_along_a": 0.277, "polar_along_c": 0.859, "antipolar_along_c": 0.853}, "mean_stress_in_the_plane_GPa": 4.8}, "gap_eV": {"r²SCAN+rVV10": 4.57, "HSE06": 5.73}}}, "changes": {"from": "HfO2 with Mg on 3.12% of the cation sites and compensating vacancies on 1.56% of the O sites, as a (001) film at 0% biaxial strain", "the barrier to uniform reversal by the tetragonal structure, in meV per formula unit": {"r²SCAN+rVV10": -3.1, "r²SCAN": -4.2, "PBEsol": -2.1, "LDA": -2.4, "HSE06": -1.5, "methods_agree_on_the_sign": "too close to tell"}, "the barrier to uniform reversal with the layers changing roles, in meV per formula unit": {"r²SCAN+rVV10": -15.8, "PBEsol": -14.1, "LDA": -13.4, "HSE06": -13.5, "methods_agree_on_the_sign": "yes"}, "the barrier to uniform reversal across the cation planes, in meV per formula unit": {"r²SCAN+rVV10": 0.8, "r²SCAN": 3.5, "PBEsol": 0.2, "LDA": -3.6, "HSE06": 4.1, "methods_agree_on_the_sign": "no"}, "the barrier on the lowest free path found, in meV per formula unit": {"r²SCAN+rVV10": 0.9, "PBEsol": 0.7, "LDA": 0.0, "methods_agree_on_the_sign": "too close to tell", "note": "The other case's record lists a doubt on this."}, "the polarisation that reverses by the tetragonal structure, in μC/cm²": {"r²SCAN+rVV10": -3.3, "r²SCAN": -3.5, "PBEsol": -3.2, "LDA": -2.7, "methods_agree_on_the_sign": "yes"}, "the polarisation that reverses across the cation planes, in μC/cm²": {"r²SCAN": 1.4, "PBEsol": 0.9, "LDA": 0.4, "methods_agree_on_the_sign": "yes"}}, "r²SCAN+rVV10_structure_at_the_top_with_the_layers_changing_roles": {"cell_A": [[10.55, 0.0, 0.0], [0.0, 10.131, 0.0], [0.663, -0.029, 10.134]], "fractional_positions": {"Mg": "0.0372 0.0103 0.0305", "Hf": "0.0156 0.0053 0.5052; 0.9955 0.2338 0.2515; 0.9745 0.2366 0.7554; 0.0170 0.4899 0.0207; 0.0175 0.4986 0.5040; 0.9942 0.7402 0.2521; 0.9781 0.7318 0.7406; 0.2437 0.0116 0.2552; 0.2138 0.0109 0.7592; 0.2672 0.2586 0.0159; 0.2659 0.2447 0.5074; 0.2432 0.5138 0.2531; 0.2225 0.5110 0.7531; 0.2599 0.7658 0.0166; 0.2664 0.7494 0.5084; 0.5184 0.9908 0.0171; 0.5168 0.0053 0.5050; 0.4950 0.2359 0.2547; 0.4722 0.2367 0.7505; 0.5147 0.4874 0.0201; 0.5158 0.5020 0.5099; 0.4897 0.7355 0.2567; 0.4706 0.7394 0.7534; 0.7495 0.0131 0.2487; 0.7224 0.0137 0.7510; 0.7696 0.2600 0.0192; 0.7682 0.2464 0.5076; 0.7446 0.5097 0.2593; 0.7236 0.5145 0.7550; 0.7497 0.7530 0.0307; 0.7641 0.7498 0.5081", "O": "0.1489 0.1367 0.1313; 0.1172 0.1409 0.3785; 0.1321 0.1405 0.6258; 0.0746 0.1238 0.8728; 0.1052 0.3879 0.1694; 0.1881 0.4047 0.4212; 0.0701 0.4006 0.6683; 0.1792 0.4005 0.9207; 0.1413 0.6334 0.1244; 0.1140 0.6383 0.3751; 0.1320 0.6425 0.6249; 0.0676 0.6158 0.8703; 0.1074 0.8872 0.1744; 0.1867 0.9068 0.4251; 0.0634 0.9013 0.6700; 0.1525 0.8848 0.9140; 0.3966 0.1187 0.1249; 0.3680 0.1113 0.3764; 0.3823 0.1080 0.6245; 0.3233 0.1310 0.8719; 0.3573 0.3656 0.1665; 0.4374 0.3454 0.4224; 0.3195 0.3499 0.6704; 0.4290 0.3516 0.9177; 0.3908 0.6189 0.1264; 0.3639 0.6124 0.3779; 0.3821 0.6085 0.6272; 0.3195 0.6372 0.8719; 0.3563 0.8655 0.1664; 0.4354 0.8473 0.4216; 0.3161 0.8496 0.6721; 0.4224 0.8591 0.9167; 0.6450 0.1292 0.1245; 0.6192 0.1388 0.3743; 0.6311 0.1450 0.6247; 0.5715 0.1151 0.8698; 0.6074 0.3820 0.1666; 0.6858 0.4036 0.4230; 0.5696 0.4044 0.6745; 0.6811 0.4049 0.9224; 0.6372 0.6254 0.1323; 0.6137 0.6384 0.3790; 0.6331 0.6433 0.6286; 0.5737 0.6233 0.8784; 0.6064 0.8794 0.1631; 0.6878 0.9040 0.4164; 0.5701 0.9003 0.6664; 0.6902 0.9029 0.9215; 0.8944 0.1191 0.1254; 0.8686 0.1089 0.3764; 0.8816 0.1093 0.6253; 0.8194 0.1406 0.8668; 0.8582 0.3660 0.1681; 0.9356 0.3453 0.4187; 0.8180 0.3542 0.6678; 0.9263 0.3586 0.9171; 0.8890 0.6185 0.1246; 0.8635 0.6135 0.3775; 0.8841 0.6068 0.6253; 0.8266 0.6621 0.8702; 0.8545 0.8604 0.1578; 0.9359 0.8451 0.4239; 0.8205 0.8499 0.6753"}}, "notes_on_the_results": {"doubts": ["In PET-MAD the free path passes through a structure 56 meV per formula unit below both polar states. The barrier that is given counts from the start, and the climb out of that structure is larger."]}, "run_times": ["tighter r²SCAN+rVV10 relaxations of the phases in our DFT code, 6 runs (95 atoms): 55 to 233 s each on 8 vCPUs (AMD EPYC, Intel Xeon).", "one route's r²SCAN+rVV10 relaxations and elastic bands in our DFT code, with starts and steps from PET-MAD, 4 runs (95 atoms): 646 to 1,289 s each on 8 vCPUs (AMD EPYC, Intel Xeon).", "a search for paths with PET-MAD, and its r²SCAN+rVV10 saddles in our DFT code, 2 runs (95 atoms): 1,326 to 2,242 s each on 16 vCPUs (AMD EPYC).", "r²SCAN+rVV10 single points in our DFT code, with a search for lower electronic states and Bader charges (95 atoms): 2,298 s on 8 vCPUs (Intel Xeon).", "the phases, bands and saddle relaxed again in r²SCAN, in our DFT code, with steps from PET-MAD (95 atoms): 3,742 s on 8 vCPUs (Intel Xeon).", "tighter r²SCAN relaxations of the phases in our DFT code (95 atoms): 541 s on 8 vCPUs (Intel Xeon).", "r²SCAN single points in our DFT code, with a search for lower electronic states (95 atoms): 1,517 s on 8 vCPUs (Intel Xeon).", "the phases, bands and saddle relaxed again in PBEsol, in our DFT code, with steps from PET-MAD (95 atoms): 1,855 s on 8 vCPUs (AMD EPYC).", "tighter PBEsol relaxations of the phases in our DFT code (95 atoms): 301 s on 8 vCPUs (AMD EPYC).", "PBEsol single points in our DFT code, with a search for lower electronic states (95 atoms): 245 s on 8 vCPUs (Intel Xeon).", "the phases, bands and saddle relaxed again in LDA, in our DFT code, with steps from PET-MAD (95 atoms): 2,490 s on 8 vCPUs (Intel Xeon).", "tighter LDA relaxations of the phases in our DFT code (95 atoms): 176 s on 8 vCPUs (AMD EPYC).", "LDA single points in our DFT code, with a search for lower electronic states (95 atoms): 219 s on 8 vCPUs (AMD EPYC).", "HSE06 single points in our DFT code, with a search for lower electronic states (95 atoms): 12,421 s on 16 vCPUs (Intel Xeon).", "r²SCAN+rVV10 single points in our DFT code, with a search for lower electronic states and Berry phases (95 atoms): 2,300 s on 8 vCPUs (AMD EPYC).", "r²SCAN single points in our DFT code, with a search for lower electronic states and Berry phases (95 atoms): 7,486 s on 8 vCPUs (Intel Xeon).", "PBEsol single points in our DFT code, with a search for lower electronic states and Berry phases (95 atoms): 835 s on 8 vCPUs (AMD EPYC).", "LDA single points in our DFT code, with a search for lower electronic states and Berry phases (95 atoms): 720 s on 8 vCPUs (AMD EPYC)."]}